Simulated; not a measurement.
{"material": "amorphous Zr₀.₆La₀.₄O₁.₈ on Si₃Ge", "family": "amorphous insulators on silicon, germanium and other cubic channels", "design": {"channel": "Si3Ge", "host": "Zr", "guest": "La", "share": 0.4, "nitrogen": 0}, "what": "one cell of amorphous Zr₀.₆La₀.₄O₁.₈", "formula": "La14Zr21O63", "method": "Quenched from the melt with the learned potential PET-MAD, which also gave the vibrations, and relaxed with its cell in r²SCAN (our DFT code). The gap with vibrations is from one snapshot, so its difference from the gap at rest is noisy. A gap is at Γ. It passes over one filled level for every 20 anions, and up to as many empty ones that are spread over fewer than ten atoms. The optical permittivity is from r²SCAN in VASP.", "check_against_measurements": {"summary": "This method failed its check, against internal photoemission from one group on 12 channels and photoemission from seven groups on silicon. Between channels, a change in the insulator's conduction edge over the channel's valence edge was 0.68 eV off (root mean square), where 0.5 was allowed and predicting no change gives 0.70. A change of insulator was 0.69 eV off for electrons, against 0.64, and 0.87 for holes, against 0.92. Without silica, both were about twice as far off as predicting no change. Against internal photoemission, the conduction edges of insulators other than silica lay 0.5 eV too low on silicon, on average, and 0.5 eV too high on germanium. Barriers for holes were 0.7 eV too high on average, and Al₂O₃'s and HfO₂'s on silicon 0.9 to 2.3 eV too high. Nine of the alloy channels weren't compared, SiGe among them. The channel's gap, which the barrier for electrons subtracts, is unchecked, as are the density, the permittivity and the bonds.", "properties": {}}, "caveats": ["By our own rule, a cell is partly crystallised if its cations' strongest Bragg peak is over half a perfect crystal's. Glassy ones have 0.15 to 0.4 of it, and some lie between.", "The hybrid's gaps of these glasses can miss those of real films by about 2 eV either way. Silica's is 9.9 eV against a measured 8.9 (Afanas'ev and Stesmans, 2000)."], "quench_ps": 13.8, "partly_crystallised": false, "density_g_cm3": 5.427, "optical_permittivity_zz": 4.219, "gap_ev": {"r2scan": 4.225, "hse06": 5.273, "dielectric_dependent_pbe0": 5.915, "dielectric_dependent_pbe0_with_vibrations": 5.495}, "cations": {"La": {"anions_around": 7.357, "median_bond_angstrom": 2.517}, "Zr": {"anions_around": 6.19, "median_bond_angstrom": 2.107}}, "largest_force_left_ev_angstrom": 0.052, "structure_from_learned_potential": {"lattice_angstrom": [[11.429, 0.0, 0.0], [0.0, 11.429, 0.0], [0.0, 0.0, 11.429]], "sites_fractional": [["O", 0.4121, 0.8743, 0.1551], ["Zr", 0.9416, 0.2746, 0.5242], ["O", 0.4552, 0.6464, 0.2848], ["O", 0.7627, 0.2884, 0.1988], ["Zr", 0.6206, 0.3012, 0.112], ["Zr", 0.0291, 0.457, 0.9727], ["O", 0.9638, 0.0353, 0.9873], ["Zr", 0.1648, 0.8027, 0.6781], ["O", 0.983, 0.6318, 0.3897], ["O", 0.4384, 0.37, 0.4276], ["La", 0.1332, 0.0419, 0.4977], ["O", 0.2581, 0.3327, 0.2975], ["O", 0.6701, 0.4075, 0.7678], ["O", 0.091, 0.9797, 0.3027], ["O", 0.4633, 0.0009, 0.9307], ["La", 0.7194, 0.1248, 0.3532], ["La", 0.2612, 0.9807, 0.8747], ["Zr", 0.3832, 0.4841, 0.2925], ["O", 0.9635, 0.8007, 0.1679], ["Zr", 0.2274, 0.2487, 0.7517], ["O", 0.5253, 0.1545, 0.4509], ["O", 0.7206, 0.7114, 0.2271], ["Zr", 0.5043, 0.0283, 0.1044], ["La", 0.3001, 0.3508, 0.0352], ["O", 0.0412, 0.8965, 0.7836], ["O", 0.6344, 0.9098, 0.2987], ["O", 0.877, 0.2104, 0.7384], ["O", 0.4647, 0.3542, 0.1874], ["O", 0.5909, 0.1712, 0.9993], ["Zr", 0.9816, 0.5664, 0.5523], ["O", 0.6908, 0.981, 0.5277], ["O", 0.8276, 0.0474, 0.1999], ["La", 0.5331, 0.3354, 0.6112], ["O", 0.3091, 0.3765, 0.6407], ["O", 0.9084, 0.3122, 0.9482], ["O", 0.9673, 0.269, 0.3542], ["O", 0.5629, 0.1524, 0.2228], ["O", 0.2644, 0.5304, 0.4155], ["O", 0.7083, 0.6968, 0.5664], ["Zr", 0.5472, 0.7046, 0.647], ["Zr", 0.4869, 0.1712, 0.8483], ["La", 0.3036, 0.694, 0.0486], ["La", 0.6517, 0.8606, 0.8812], ["O", 0.6035, 0.1521, 0.7118], ["O", 0.1085, 0.8208, 0.5018], ["O", 0.5256, 0.8631, 0.7163], ["Zr", 0.5538, 0.764, 0.1936], ["O", 0.1942, 0.7683, 0.2582], ["Zr", 0.9582, 0.0565, 0.822], ["Zr", 0.7612, 0.1, 0.6426], ["O", 0.9277, 0.094, 0.5456], ["O", 0.5475, 0.6851, 0.0421], ["O", 0.3749, 0.1516, 0.7038], ["O", 0.6274, 0.6667, 0.8135], ["O", 0.1192, 0.2459, 0.5927], ["O", 0.8583, 0.8599, 0.3659], ["O", 0.4826, 0.5388, 0.6913], ["Zr", 0.411, 0.2089, 0.3251], ["La", 0.2735, 0.5536, 0.7554], ["O", 0.0831, 0.6316, 0.6718], ["O", 0.6413, 0.4466, 0.0114], ["O", 0.8929, 0.5292, 0.876], ["La", 0.0228, 0.7926, 0.9696], ["O", 0.6377, 0.9144, 0.0821], ["O", 0.171, 0.3863, 0.8553], ["O", 0.2897, 0.1753, 0.4543], ["O", 0.1046, 0.3418, 0.0945], ["La", 0.3191, 0.7402, 0.4278], ["Zr", 0.8346, 0.3804, 0.794], ["O", 0.3196, 0.9447, 0.3895], ["O", 0.238, 0.7694, 0.8434], ["O", 0.1934, 0.8982, 0.0511], ["O", 0.125, 0.6082, 0.9741], ["O", 0.8143, 0.7903, 0.9996], ["Zr", 0.5495, 0.5146, 0.8678], ["O", 0.3209, 0.711, 0.6274], ["Zr", 0.2363, 0.3479, 0.4833], ["O", 0.2528, 0.9516, 0.6499], ["Zr", 0.2454, 0.9471, 0.2222], ["O", 0.3819, 0.5407, 0.9289], ["O", 0.2716, 0.5231, 0.1606], ["O", 0.3446, 0.1004, 0.1826], ["O", 0.8907, 0.4333, 0.6261], ["O", 0.31, 0.1854, 0.9162], ["Zr", 0.8008, 0.8783, 0.1774], ["La", 0.7756, 0.5973, 0.0618], ["Zr", 0.0275, 0.8025, 0.3336], ["La", 0.4513, 0.998, 0.565], ["O", 0.9477, 0.515, 0.1219], ["La", 0.0814, 0.4687, 0.2679], ["O", 0.5178, 0.7957, 0.4867], ["O", 0.069, 0.4336, 0.4855], ["O", 0.7971, 0.9864, 0.7755], ["O", 0.754, 0.2484, 0.5285], ["La", 0.9423, 0.1979, 0.1247], ["O", 0.4666, 0.3428, 0.8451], ["Zr", 0.7008, 0.8268, 0.4458], ["O", 0.1212, 0.1181, 0.7925]]}, "structure_after_r2scan": {"lattice_angstrom": [[11.54, 0.053, 0.233], [0.053, 11.493, -0.075], [0.233, -0.075, 11.237]], "sites_fractional": [["O", 0.4109, 0.8604, 0.1667], ["Zr", 0.9247, 0.2663, 0.5293], ["O", 0.4695, 0.643, 0.3064], ["O", 0.7533, 0.2837, 0.1737], ["Zr", 0.6189, 0.2887, 0.0766], ["Zr", 0.0287, 0.4548, 0.9725], ["O", 0.0089, 0.0619, 0.9773], ["Zr", 0.1674, 0.8087, 0.6853], ["O", 0.9758, 0.6574, 0.4062], ["O", 0.4634, 0.3668, 0.409], ["La", 0.1409, 0.0507, 0.5196], ["O", 0.2789, 0.3362, 0.283], ["O", 0.658, 0.3936, 0.7439], ["O", 0.0954, 0.9893, 0.3168], ["O", 0.4312, 0.0044, 0.9397], ["La", 0.7174, 0.1236, 0.3425], ["La", 0.2253, 0.0013, 0.8966], ["Zr", 0.4023, 0.4837, 0.2888], ["O", 0.9651, 0.8031, 0.1786], ["Zr", 0.2213, 0.2607, 0.739], ["O", 0.519, 0.1472, 0.4492], ["O", 0.7196, 0.7159, 0.2506], ["Zr", 0.5056, 0.0188, 0.1039], ["La", 0.3034, 0.363, 0.0377], ["O", 0.0451, 0.9019, 0.7895], ["O", 0.6334, 0.918, 0.2922], ["O", 0.8512, 0.2134, 0.755], ["O", 0.481, 0.3677, 0.1629], ["O", 0.6006, 0.1348, 0.9867], ["Zr", 0.9799, 0.5606, 0.5516], ["O", 0.6879, 0.9755, 0.5286], ["O", 0.8265, 0.0443, 0.1747], ["La", 0.535, 0.3144, 0.5924], ["O", 0.2907, 0.3854, 0.6216], ["O", 0.9208, 0.3144, 0.9483], ["O", 0.9231, 0.2298, 0.3608], ["O", 0.5581, 0.1534, 0.2108], ["O", 0.2688, 0.5301, 0.4108], ["O", 0.7073, 0.6976, 0.5637], ["Zr", 0.5455, 0.6998, 0.645], ["Zr", 0.4739, 0.1607, 0.855], ["La", 0.3152, 0.7002, 0.0358], ["La", 0.6704, 0.8493, 0.8727], ["O", 0.591, 0.1234, 0.7173], ["O", 0.1082, 0.8391, 0.5159], ["O", 0.5344, 0.8544, 0.7232], ["Zr", 0.5555, 0.7586, 0.2002], ["O", 0.1824, 0.7642, 0.2746], ["Zr", 0.9581, 0.0706, 0.816], ["Zr", 0.7532, 0.0868, 0.6492], ["O", 0.9313, 0.0908, 0.578], ["O", 0.5586, 0.6562, 0.0599], ["O", 0.3845, 0.1889, 0.6945], ["O", 0.6274, 0.6559, 0.8121], ["O", 0.103, 0.2636, 0.5805], ["O", 0.8517, 0.8852, 0.3665], ["O", 0.4835, 0.5303, 0.687], ["Zr", 0.4116, 0.2088, 0.3217], ["La", 0.2773, 0.5563, 0.7422], ["O", 0.0925, 0.6304, 0.6552], ["O", 0.688, 0.4276, 0.9674], ["O", 0.8978, 0.5323, 0.8796], ["La", 0.027, 0.7842, 0.9769], ["O", 0.6293, 0.8934, 0.0735], ["O", 0.1695, 0.3971, 0.8496], ["O", 0.2816, 0.1861, 0.4487], ["O", 0.1064, 0.3582, 0.1028], ["La", 0.3195, 0.7392, 0.4282], ["Zr", 0.8183, 0.3834, 0.8102], ["O", 0.3189, 0.944, 0.3997], ["O", 0.2221, 0.7557, 0.8508], ["O", 0.196, 0.889, 0.0647], ["O", 0.1226, 0.6067, 0.0171], ["O", 0.821, 0.7834, 0.0049], ["Zr", 0.5541, 0.5022, 0.8568], ["O", 0.3324, 0.7185, 0.63], ["Zr", 0.2168, 0.3578, 0.4635], ["O", 0.2629, 0.9538, 0.6706], ["Zr", 0.248, 0.945, 0.2331], ["O", 0.3846, 0.5367, 0.9157], ["O", 0.295, 0.5397, 0.1596], ["O", 0.3439, 0.0911, 0.1843], ["O", 0.89, 0.4279, 0.6341], ["O", 0.2924, 0.196, 0.9027], ["Zr", 0.7995, 0.8777, 0.1752], ["La", 0.7715, 0.5875, 0.0691], ["Zr", 0.0193, 0.8264, 0.3509], ["La", 0.4583, 0.9901, 0.5731], ["O", 0.936, 0.5118, 0.1299], ["La", 0.0962, 0.5441, 0.2435], ["O", 0.5206, 0.7978, 0.4864], ["O", 0.0514, 0.4368, 0.445], ["O", 0.8053, 0.9813, 0.7845], ["O", 0.7418, 0.231, 0.5357], ["La", 0.9467, 0.2124, 0.1354], ["O", 0.4902, 0.3237, 0.9169], ["Zr", 0.6991, 0.8202, 0.4378], ["O", 0.1165, 0.1239, 0.7563]]}, "run_times": ["r²SCAN and HSE06 on the channel's crystal in our DFT code (8 atoms): 120 s on 16 vCPUs (Intel Xeon).", "melt, quench and vibrations of the glass with PET-MAD, 6 runs (98 atoms): 708 to 824 s each on 4 vCPUs (Intel Xeon).", "r²SCAN relaxation of the glass in our DFT code, 6 runs (98 atoms): 171 to 575 s each on 16 vCPUs (AMD EPYC, Intel Xeon).", "levels of the glass in our DFT code, once with HSE06 and twice with dielectric-dependent PBE0, 6 runs (98 atoms): 228 to 655 s each on 16 vCPUs (AMD EPYC, Intel Xeon).", "melt and quench of the insulator on the channel with PET-MAD, 10 runs (216 atoms): 676 to 1,160 s each on 16 vCPUs (AMD EPYC, Intel Xeon).", "r²SCAN relaxation of the stack in our DFT code, 10 runs (216 atoms): 149 to 598 s each on 16 vCPUs (AMD EPYC, Intel Xeon)."]}